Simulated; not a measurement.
{"formula": "Zr2S3", "space_group": "P-31c", "property": "optical response and colour of a metal", "method": {"name": "r²SCAN", "program": "dft", "known_error": "In our tests on 21 metals, its reflectance near 633 nm missed the measured one by 4 percentage points in the median, but by 19 to 28 in copper, TiN and AuAl₂, and in an earlier test by 38 in VN."}, "notes": ["The spectrum is that of independent particles, without local fields or spin–orbit coupling. The free electrons' damping isn't calculated, but taken as 0.1 eV. The transitions between bands are smeared by 0.1 eV, and their lifetimes, which would smooth peaks and dips, are left out.", "A reflectance is a flat surface's at normal incidence, and the colour is that of its mirror reflection in daylight. They and ε are means over polarisations. The film is free-standing and has that mean ε, and the sunlight is AM1.5G. The sphere is far smaller than the wavelength, and a value for a range is a mean over photon energy. The dip is the lowest clear local minimum from 390 to 750 nm, and its place is only rough.", "The lowest plasmon is taken as the first energy at which ε₁ rises through zero with an ε₂ under 2, or under 5 if that zero is sharp. The strongest peak of energy loss can lie far higher. Over 8 eV ε₁ often grazes zero, so the plasmon can be many eV wide, and another zero could have counted. Its energy hasn't been tested against measurement."], "values": {"unscreened_plasma_energy_of_free_electrons_eV": 2.85, "least_unscreened_plasma_energy_over_polarisations_eV": 1.48, "polarisation_of_plasmon_and_onset": "across c", "lowest_plasmon_eV": 19.68, "interband_onset_eV": null, "reflectance_percent": {"450 nm": 23, "550 nm": 15, "633 nm": 36, "650 nm": 40}, "permittivity_at_633_nm": {"ε1": -1.1, "ε2": 4.5}, "dip_in_reflectance": {"wavelength_nm": 560, "reflectance_percent": 15}, "interband_ε2": {"0.5 eV": 17, "0.75 eV": 19, "1 eV": 19, "1.25 eV": 18, "1.5 eV": 12, "2 eV": 3.9, "3 eV": 5.6, "5 eV": 6.2}, "plasmonic_quality_−ε1/ε2_at_633_nm": 0.25, "colour_CIELAB": {"L*": 51, "a*": 23, "b*": -7, "C*": 24}, "sunlight_absorbed_by_an_opaque_piece_percent": 59, "daylight_through_a_10_nm_film_percent": 72, "width_of_hyperbolic_range_eV": 0.16, "absorption_of_a_small_sphere_in_water_um2_per_um3": {"400 to 700 nm": 18, "700 to 1350 nm": 11}, "mean_interband_ε2_from_800_to_2500_nm": 18}, "structure": {"cell": {"a": 6.267, "c": 12.401}, "sites": [["Zr", "2b", 0, 0, 0], ["Zr", "2c", "1/3", "2/3", 0.25], ["Zr", "4f", "1/3", "2/3", 0.5031], ["S", "12i", 0.0026, 0.3316, 0.1257]], "relaxed_in": "r²SCAN", "starting_structure": "a calculated one from the Open Quantum Materials Database"}, "ground_state": {"method": "r²SCAN", "program": "dft", "energy_above_hull_meV_per_atom": 46, "magnetic_order": "none"}, "notes_on_the_results": {"notes": ["The free electrons' plasma energy is 2.85 eV (3.3 across c and 1.5 along c). The plasmon is given for light polarised across c, where the crystal conducts best. That polarisation's ε₁ first rises through zero at 0.95 eV, but with an ε₂ of 17 that is too damped to count as a plasmon. The lowest zero that is sharp, or has little loss, is the plasmon at 19.68 eV.", "Up to 8 eV, the mean ε₂ of the transitions between bands has local peaks of 21 at 0.7 eV, 6.5 at 3.8 eV and 8.7 at 6.6 eV. For light polarised across c, the ε₂ of the transitions between bands is already over 1 at 0.3 eV, the lowest energy that is looked at, so no onset is given. A clear window, in which it stays under 1 just above the plasmon, is looked for only where the plasmon lies under 5 eV.", "Between 0.5 and 5 eV, a small sphere of it in water absorbs with its most prominent peak at 1.96 eV, where its cross-section for each volume is 36 μm² per μm³ and ε is −1.1 + 4.2i. The sphere's plasmon needs ε₁ near −3.5 and a small ε₂.", "From 0.35 eV to 0.51 eV the crystal is hyperbolic: ε₁ is negative for one polarisation and positive for another, and in both larger in size than ε₂. The loss matters least at 0.43 eV, where ε is −43 + 26i across c and 25 + 16i along c. Its lower end is set by the positive ε₁, and just beyond it ε is 14 + 14i along c. Its upper end is set by the negative ε₁, and just beyond it ε is −22 + 23i across c.", "The remaining notes are on the crystal's structure and ground state.", "The crystal lies 46 meV per atom above another structure of this formula, one built by analogy with a form of Zr₂Se₃, in space group C2/m."]}, "run_times": {"this_property": ["r²SCAN single point with independent-particle optics (20 atoms, 196 k-points, 246 bands, k·p interpolation between the k-points): 36 s on 16 vCPUs (AMD EPYC)."]}}